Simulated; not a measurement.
{"formula": "Sr4IrSn8", "space_group": "Pmm2", "property": "Mössbauer parameters", "of": {"nucleus": "193Ir"}, "method": {"name": "r²SCAN", "program": "dft", "known_error": "These runs use's own PAW data, which differ from the ground state's."}, "notes": ["Spin–orbit coupling is left out, which can move the gradients at and beside Ir and Sn. In our tests it moved some heavy elements' by next to nothing, and Bi's in Bi₂Se₃ by over half."], "values": {"sites": {"Ir": {"isomer_shift_mm_per_s": -0.43, "quadrupole_splitting_mm_per_s": -1.55, "Vzz_1e21_V_per_m2": -10.0, "asymmetry": 0.15, "Vzz_axis": "along c (towards a neighbouring Sn)"}}}, "structure": {"cell": {"a": 4.767, "b": 4.784, "c": 17.112}, "sites": [["Sr", "1a", 0, 0, 0], ["Sr", "1b", 0, 0.5, 0.1726], ["Sr", "1c", 0.5, 0, 0.4807], ["Sr", "1d", 0.5, 0.5, 0.7032], ["Ir", "1a", 0, 0, 0.7967], ["Sn", "1a", 0, 0, 0.3233], ["Sn", "1a", 0, 0, 0.6435], ["Sn", "1b", 0, 0.5, 0.5412], ["Sn", "1b", 0, 0.5, 0.8577], ["Sn", "1c", 0.5, 0, 0.2033], ["Sn", "1c", 0.5, 0, 0.8625], ["Sn", "1d", 0.5, 0.5, 0.3217], ["Sn", "1d", 0.5, 0.5, 0.9861]], "relaxed_in": "r²SCAN", "starting_structure": "a calculated one from the Alexandria database"}, "ground_state": {"method": "r²SCAN", "program": "dft", "energy_above_hull_meV_per_atom": 128, "magnetic_order": "none"}, "notes_on_the_results": {"notes": ["The parameters are for atoms at rest. Velocities are for the γ ray of 73 keV. The splitting has the sign of eQVzz, for the ground level's tabulated quadrupole moment Q of +751 mb (Stone, IAEA, INDC(NDS)-0833, 2021).", "By Löwdin's projections in the DFT code, Ir's d orbitals hold 8.23 electrons, and dxy + dx²−y² − (dxz + dyz)/2 − dz² is −0.10, with z along the axis of Vzz. These counts move charge from anions to cations, so they compare only between sites with like neighbours, and to about 0.03 electron. A positive imbalance makes Vzz more positive, but uneven p orbitals, which aren't counted, often outweigh it.", "The isomer shift is against Ir metal, from the density at the nucleus by a straight line that is fitted to the measured shifts of 7 sites. So few sites make the known error itself unsure, and five of them are complex ions, which we calculated in salts of our own choice."]}, "run_times": {"this_property": ["r²SCAN single point with electric field gradients (13 atoms, 484 k-points): 3.0 min on 4 vCPUs (Intel Xeon).", "r²SCAN single point with electric field gradients on a coarser k-mesh as a check (13 atoms, 256 k-points): 62 s on 4 vCPUs (Intel Xeon).", "r²SCAN single point (13 atoms, 224 k-points): 50 s on 16 vCPUs (Intel Xeon).", "Together these used 30 vCPU-minutes."]}}